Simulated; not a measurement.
{"property": "XPS core-level shifts at a defect", "host": "crystalline InGaZnO₄, with Ga and Zn ordered in rows", "formula": "InGaZnO4", "space_group": "P2/m", "defect": "a vacancy of Ga next to a vacancy of O", "symbol": "v_Ga–v_O(-1)", "charge": -1, "series": ["Core-level shifts of the host's atoms around native defects in crystalline InGaZnO₄, with Ga and Zn ordered in rows"], "method": "Every value is calculated by DFT, and not measured, in the plane-wave PAW program VASP 6.6.1. The cell has 168 sites, on a lattice from r²SCAN in our DFT code, with one mean-value k-point, a cutoff of 410 eV, a finer grid for the density than usual and the PAW files Ga_d_GW, In_d, O and Zn. The start is the lowest state of this charge in an earlier search of many sites, shapes and spins, in r²SCAN and HSE06. Its relaxation is in the meta-GGA r²SCAN, as a closed shell. That state's bonds, charges and core levels are used to choose at most three atoms, within 5.5 Å of the defect. On that structure, r²SCAN, the screened hybrid HSE06 and the GGA PBEsol give each one's binding energy as the difference of two total energies (ΔSCF), without and with a whole core hole. Its electron leaves the cell, the valence electrons relax, and the atoms and the other core electrons are held. The hole has no spin, and there is no spin–orbit coupling. Such an energy holds a constant of the PAW file, so only its shift is given, from a reference in the same supercell. Our own code aligns each cell with the perfect one by its far atoms' core levels, and takes out the potential of a charged defect's images, as Kumagai and Oba's point charges (Phys. Rev. B 89, 195205) in the crystal's calculated static permittivity. Bader charges are from critic2, with the smooth valence density summed in the whole density's basins, so they can differ from all-electron ones. The warm-ups start from neutral atoms' density, which in a charged cell draws a harmless warning from VASP's mixer (BRMIX).", "definitions": "A positive shift is to a higher binding energy. It's that between two peaks of one sample, with one Fermi level, in the limit of few defects. A defect that moves the Fermi level also moves all the peaks together, which isn't counted. A charged defect's own potential is counted, with no screening by free carriers or by a nearby defect of the other sign. The initial-state part is from the Kohn–Sham core level in the ground state, and the screening part is the rest, which is negative where the electrons screen the hole better than at the reference. The final state is the one that an SCF with a closed shell reached, and there are no satellites, widths or intensities. Few atoms lie beside a dilute defect, so a shift doesn't show that its peak could be seen. A small v is a vacancy.", "lab_check": "This method missed its lab check, whose mark was a mean miss of 25%. On 36 shifts of a host's atom with one or two known bonds changed, r²SCAN's mean miss was 0.63 eV, or 56% of the measured shifts' mean size (59% in HSE06 and 52% in PBEsol). Of the 34 that were measured at 0.3 eV or more, it gave 33 the right sign and 1 almost no shift, but it gave the smaller shift of Si–H in silicon the wrong sign. All are lines of O, C, Si, Ge or As, so no metal's line was checked, and none was measured at a lone defect in a bulk crystal. They are of the same bond at a surface, at an interface or in a film, where its strain, screening and charge differ. Our shift was too large in 13 of the 14 where our defect was charged (mostly O–H), and too small in 15 of the 22 where it was neutral. On 6 shifts between two forms of a guest, mostly in heavily doped or implanted samples, r²SCAN's mean miss was 2.55 eV (89%), with every sign right. Most of that miss is from two shifts in SiO₂ between forms of opposite charge, which it made about 2.5 times too large.", "known_error": "In our tests in r²SCAN, a cell about twice as large moved 35 shifts at 16 charged defects by a mean 0.02 eV (1.5% of their mean size) and at most 0.08, and 12 shifts at 6 neutral ones by a mean 0.04 eV (6%) and at most 0.15, at a deep defect in silicon. A cutoff of 600 eV with harder PAW files for the light elements moved 20 shifts by a mean 0.01 eV (0.7%). Like atoms' core levels in the perfect cells differ by up to 0.04 eV, and mostly by under 0.01, so a shift of under 0.1 eV means little. Searching 61 defects again, with three times the random moves, found a lower state at 7 of their 183 stable charges (4%).", "lines": [{"line": "O 1s", "atom": "O3", "which": "the O whose bonds the defect changes most, or one of several such, which is on or near a site of its own, 2.2 Å from the nearest part of the defect", "neighbours_in_r²SCAN": "1 Ga at 1.79 Å and 2 Zn at 1.88 to 2.02 Å", "Bader_charge_in_r²SCAN_e": -1.26, "against": "the line of O on the same kind of site in the perfect crystal", "shift_eV": {"r²SCAN": -1.64, "HSE06": -1.71, "PBEsol": -1.55}, "shift_from_the_mean_line_of_all_its_sites_eV": {"r²SCAN": -1.37, "HSE06": -1.44, "PBEsol": -1.28}, "agreement_between_methods": "The three methods agree on the sign. They span 0.16 eV, or 10% of their mean size.", "parts_in_r²SCAN_eV": {"initial_state": -1.66, "screening": 0.02}, "alignment_and_images_included_in_r²SCAN_eV": -0.39, "reference_sites_in_r²SCAN": [{"share": 0.25, "neighbours": "2 Ga at 1.88 to 2.15 Å and 2 Zn at 1.97 to 1.98 Å", "Bader_charge_e": -1.3, "shift_from_the_mean_eV": 0.07}, {"is_this_atom's": true, "share": 0.25, "neighbours": "2 Ga at 1.89 to 1.90 Å and 2 Zn at 1.99 to 2.34 Å", "Bader_charge_e": -1.3, "shift_from_the_mean_eV": 0.27}, {"share": 0.25, "neighbours": "1 Zn at 1.98 Å and 3 In at 2.15 to 2.17 Å", "Bader_charge_e": -1.28, "shift_from_the_mean_eV": -0.24}, {"share": 0.25, "neighbours": "1 Ga at 1.94 Å and 3 In at 2.21 to 2.23 Å", "Bader_charge_e": -1.3, "shift_from_the_mean_eV": -0.1}]}, {"line": "Zn 2p", "atom": "Zn13", "which": "of the Zn at and around the defect, the one with the largest initial-state shift, which is on or near a site of its own, 3.0 Å from the nearest part of the defect", "neighbours_in_r²SCAN": "5 O at 1.95 to 2.11 Å", "Bader_charge_in_r²SCAN_e": 1.35, "against": "the line of Zn in the perfect crystal", "shift_eV": {"r²SCAN": -0.91, "HSE06": -0.95, "PBEsol": -0.85}, "agreement_between_methods": "The three methods agree on the sign. They span 0.10 eV, or 11% of their mean size.", "parts_in_r²SCAN_eV": {"initial_state": -0.92, "screening": 0.01}, "alignment_and_images_included_in_r²SCAN_eV": -0.39, "reference_sites_in_r²SCAN": [{"neighbours": "5 O at 1.97 to 2.34 Å", "Bader_charge_e": 1.33}]}, {"line": "Zn 2p", "atom": "Zn4", "which": "of the Zn at and around the defect, the one with the largest positive initial-state shift, which is on or near a site of its own, 2.2 Å from the nearest part of the defect", "neighbours_in_r²SCAN": "4 O at 1.92 to 2.12 Å", "Bader_charge_in_r²SCAN_e": 1.29, "against": "the line of Zn in the perfect crystal", "shift_eV": {"r²SCAN": 0.68, "HSE06": 0.74, "PBEsol": 0.61}, "agreement_between_methods": "The three methods agree on the sign. They span 0.13 eV, or 19% of their mean size.", "parts_in_r²SCAN_eV": {"initial_state": 0.82, "screening": -0.14}, "alignment_and_images_included_in_r²SCAN_eV": -0.39, "reference_sites_in_r²SCAN": [{"neighbours": "5 O at 1.97 to 2.34 Å", "Bader_charge_e": 1.33}]}], "structure_in_r²SCAN": {"shape": "A 5-fold site of Ga is empty. A 4-fold site of O is empty. The two empty sites are 1.87 Å apart. The empty site of O is of kind 1 of 4, which has 2 Ga at 1.88 to 2.15 Å and 2 Zn at 1.97 Å in the perfect crystal.", "largest_force_eV_per_Å": 0.03, "triplet_above_the_closed_shell_at_this_structure_and_k_point_eV": 2.23, "nearest_and_most_shifted_atoms": {"columns": "atom, x, y and z (Å from the defect's middle), Bader charge (e), and initial-state shift (eV; Ga 2p, O 1s and Zn 2p) from its own site in the perfect crystal, or for one of the defect's own atoms from its reference", "rows": ["O1 -0.805 -0.473 2.215 -1.23 -1.33", "Zn2 0.818 2.588 0.213 +1.28 +0.80", "O3 -2.638 0.638 -0.199 -1.26 -1.66", "Zn4 2.664 -0.612 0.216 +1.29 +0.82", "O5 -0.769 -2.634 -0.208 -1.26 -1.64", "Ga6 0.817 0.462 -2.499 +1.86 -0.15", "O7 -0.705 -0.424 -2.228 -1.28 -1.01", "O8 0.798 2.251 -1.872 -1.29 +0.55", "O9 2.356 -0.455 -1.878 -1.30 +0.55", "O10 0.880 2.361 2.117 -1.28 +0.04", "O11 2.503 -0.445 2.127 -1.28 +0.06", "Zn12 -2.445 0.453 -2.199 +1.35 -0.91", "Zn13 -0.827 -2.369 -2.208 +1.35 -0.92", "Zn14 -4.075 -0.499 0.233 +1.32 -0.70", "Zn15 -2.465 -3.316 0.246 +1.32 -0.68", "Ga16 -2.510 2.392 0.154 +1.91 -0.69"]}, "primitive_cell_Å": ["6.6346 0.0248 0.0275", "-1.6479 2.8543 0.0000", "1.6985 0.9806 8.6074"], "supercell_matrix": [[-2, -3, 1], [0, 3, -1], [-1, -3, -1]], "nearest_image_Å": 13.2}, "run_times": ["r²SCAN relaxation in VASP, with core levels and a triplet's single point (166 atoms): 1,961 s on 16 vCPUs (AMD EPYC).", "r²SCAN relaxation of the perfect cell in VASP, with core levels (168 atoms): 1,183 s on 16 vCPUs (AMD EPYC).", "r²SCAN single point in VASP, and its Bader charges in critic2, 2 runs (166 to 168 atoms): 760 to 963 s each on 16 vCPUs (AMD EPYC).", "r²SCAN single points without a core hole and with each, in VASP, from a semilocal warm-up, 3 runs (166 to 168 atoms): 1,094 to 3,008 s each on 16 vCPUs (AMD EPYC).", "HSE06 single point without a core hole, in VASP, from a semilocal warm-up, 2 runs (166 to 168 atoms): 3,777 to 4,174 s each on 16 vCPUs (AMD EPYC).", "HSE06 single point with a core hole, in VASP, from a semilocal warm-up, 8 runs (166 to 168 atoms): 2,747 to 3,936 s each on 16 vCPUs (AMD EPYC, Intel Xeon).", "PBEsol single points without a core hole and with each, in VASP, from a semilocal warm-up, 3 runs (166 to 168 atoms): 739 to 3,202 s each on 16 vCPUs (AMD EPYC).", "PBEsol single point without a core hole, in VASP, from a semilocal warm-up (168 atoms): 293 s on 16 vCPUs (AMD EPYC)."]}